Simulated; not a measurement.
{"title": "On SnF₄(001), one Sn atom takes 1 THF", "sort": "ligand addition", "process": "A model of a step in thermal atomic layer etching. Materials and reagents are varied systematically, so this pair needn't be a known or workable etch.", "surface": "SnF₄(001). The reacting atom is one of the top Sn atoms, chosen for its low coordination. It starts with 6 F as neighbours, of which 2 F are terminal.", "notation": "Each energy is that of its equation's right side less the left, so it's negative where energy is released. What isn't in square brackets is a gas. THF is tetrahydrofuran.", "series": [{"series": "On fluorides and fluorinated surfaces, a metal atom takes 1 THF", "what_changes": "the surface", "here": "SnF₄(001)"}, {"series": "On SnF₄(001), one Sn atom takes 1 of a neutral base", "what_changes": "the ligand", "here": "THF"}, {"series": "On SnF₄(001), one Sn atom takes one THF after another", "what_changes": "their number", "here": 1}], "method": {"slab": "The slab was cut from the crystal, at r²SCAN+rVV10's lattice, as a stoichiometric and nonpolar one whose ending the learned potential PET-MAD chose. Both its sides were relaxed in r²SCAN+rVV10 before its lowest atoms were held. For this record DFT relaxed all but the 40 held atoms of the slab's 150 (Sn₃₀F₁₂₀), in a periodic cell of 12.84 by 12.84 Å at 90° (1.65 nm²) that is 30 Å high.", "dft": "Plane-wave PAW DFT in our DFT code, with a cutoff of 570 eV (around which the plane waves fade out), the Γ point alone, Gaussian smearing of 0.02 eV and a dipole correction. Each gas is one molecule in a box, at the same cutoff. Structures were converged on r²SCAN+rVV10's own forces, to 0.03 eV/Å unless a doubt says otherwise, by our optimiser, in which a learned potential only chooses the next point. Each energy is then a single point with a search for lower electronic states, magnetic ones included. The values in HSE06-D3(BJ), rev-vdW-DF2, RPBE and ωB97M-V are such single points on r²SCAN+rVV10's structures, and not those methods' own minima or saddles. RPBE has no dispersion term, so can put a state that dispersion binds, as it does a large adsorbed molecule, far too high.", "search": "Each changed surface was searched with the potential PET-MAD-S 1.6, learned from r²SCAN without spin, with D3(BJ) added, in 144 to 480 relaxations from random starts, short hot dynamics, ligands placed anew and hops of anions. Only forms in which every ligand is whole and bonded to the reacting atom, and no other metal atom has moved by over 1.6 Å, were counted. Those counts include a deeper search, from new starts and with more moves of anions, for the surface without its Sn atom and 4 F. The vacancy was also searched without the limit on moves, which gained 0.1 eV at most. Molecules' shapes and spins were searched with the learned potential OrbMol-v2. DFT relaxed the lowest one or few of each, and its own lowest is given. A lower form may exist.", "crystal": "The bulk crystal is SnF₄ in the space group I4/mmm, relaxed in r²SCAN+rVV10, with a 6×6×7 mesh of k-points."}, "known_errors": ["This sort of step hasn't been checked against measurements on surfaces.", "A search with twice the effort and another seed led DFT to a form of one of the changed surfaces over 0.1 eV lower in 11 of 46 repeated cases (by up to 1.33 eV). Those repeats were made without any deeper search. On halides, slabs with 1.5 to 2.1 times the atoms changed 12 cases' energies by 0.076 eV on average (2.1% of their mean size), and by at most 0.22. VASP, on the same structures and where it found the same total moments, changed 26 cases' energies by 0.035 eV on average (1.3% of their mean size), and by at most 0.18. A finer k-mesh changed 24 cases' energies by 0.007 eV on average (0.2% of their mean size), and by at most 0.08.", "With two or more ligands on the atom, one search alone can miss a far lower form. ", "Molecules and crystals passed our check of the changes between like cases, against measured or tabulated enthalpies, which include the vibrations that these energies lack. r²SCAN+rVV10's mean errors, with their shares of the enthalpies' mean size, were 0.17 eV (5%) for 19 sublimations of halides, 0.10 eV (9%) for 13 gaseous dimers and adducts, 0.31 eV (33%) for 9 gas reactions that each exchange two to four F for Cl (half of it from InF₃ alone) and 0.33 eV (35%) for 4 reactions that form gaseous acetylacetonates. In the first two groups its values mostly lie above the enthalpies. On r²SCAN+rVV10's structures the four shares were 4, 8, 50 and 52% in HSE06-D3(BJ); 11, 10, 39 and 46% in rev-vdW-DF2; 43, 42, 41 and 53% in RPBE; 4, 5, 35 and 24% in ωB97M-V.", "Energies are electronic ones, extrapolated to no smearing, with no zero-point, thermal or entropy terms and no spin–orbit coupling. They hold for this slab and coverage, and the slab's size wasn't varied for this case.", "These are differences between minima. No barrier was calculated, nor any decomposition of the ligands, and each gas is the one written molecule, though some would condense or form larger ones."], "values": [{"quantity": "energy to take up the last ligand", "definition": "[the starting surface] + THF → [the surface with 1 THF on its Sn atom]", "eV": {"r²SCAN+rVV10": -1.45, "HSE06-D3(BJ)": -1.17, "rev-vdW-DF2": -1.48, "RPBE": -0.77, "ωB97M-V": -1.44}, "agreement": "The 4 methods with dispersion agree on the sign, and span 0.31 eV, or 21% of r²SCAN+rVV10's value. RPBE, without dispersion, has the same sign as r²SCAN+rVV10."}, {"quantity": "energy for the atom to leave with its ligands", "definition": "[the surface with 1 THF on its Sn atom] → [the surface without its Sn atom and 4 F] + SnF₄(THF)", "eV": {"r²SCAN+rVV10": 4.81, "HSE06-D3(BJ)": 4.2, "rev-vdW-DF2": 3.78, "RPBE": 1.71, "ωB97M-V": 4.61}, "agreement": "The 4 methods with dispersion agree on the sign, and span 1.03 eV, or 21% of r²SCAN+rVV10's value. RPBE, without dispersion, has the same sign as r²SCAN+rVV10."}, {"quantity": "energy for the atom to leave as its plain halide", "definition": "[the starting surface] → [the surface without its Sn atom and 4 F] + SnF₄", "eV": {"r²SCAN+rVV10": 4.56, "HSE06-D3(BJ)": 4.04, "rev-vdW-DF2": 3.28, "RPBE": 1.47, "ωB97M-V": 4.3}, "agreement": "The 4 methods with dispersion agree on the sign, and span 1.28 eV, or 28% of r²SCAN+rVV10's value. RPBE, without dispersion, has the same sign as r²SCAN+rVV10."}, {"quantity": "energy of the whole removal from this site", "definition": "[the starting surface] + THF → [the surface without its Sn atom and 4 F] + SnF₄(THF)", "eV": {"r²SCAN+rVV10": 3.36, "HSE06-D3(BJ)": 3.04, "rev-vdW-DF2": 2.3, "RPBE": 0.94, "ωB97M-V": 3.17}, "agreement": "The 4 methods with dispersion agree on the sign, and span 1.06 eV, or 32% of r²SCAN+rVV10's value. RPBE, without dispersion, has the same sign as r²SCAN+rVV10."}, {"quantity": "energy of the whole removal from the bulk crystal", "definition": "[one Sn atom's share of the bulk crystal] + THF → SnF₄(THF)", "eV": {"r²SCAN+rVV10": 0.93, "HSE06-D3(BJ)": 0.74, "rev-vdW-DF2": 0.49, "RPBE": -0.24, "ωB97M-V": 0.84}, "agreement": "The 4 methods with dispersion agree on the sign, and span 0.44 eV, or 47% of r²SCAN+rVV10's value. RPBE, without dispersion, has the opposite sign to r²SCAN+rVV10."}], "states": {"about": "All of these are r²SCAN+rVV10's, unless a key names another method. An atom's number is its place in the cell, and a bonded neighbour is any atom within about 1.3 times the sum of the covalent radii. A slab's gap and edges are those of the whole thin slab at its k-points, surface states and underside included, so they aren't the material's own. Where a molecule has no bound empty level, its LUMO is a state of its box. The dipole is the whole cell's, and is positive where its positive end is on top. Numbers differ from state to state. Positions are those of the reacting atom, its ligands and their bonded neighbours, or of the atoms around a vacancy, with the vacuum along +z.", "each": [{"state": "the starting surface", "formula": "Sn₃₀F₁₂₀", "bonded_neighbours_Å": {"Sn13": "F79 1.87, F80 1.89, F78 2.03, F83 2.03, F117 2.03, F92 2.03"}, "bonds_that_tie_it_to_the_surface_Å": {"Sn13": [2.03, 2.03, 2.03, 2.03]}, "bader_charges_e": {"Sn13": 2.87}, "gap_eV": {"r²SCAN+rVV10": 4.47, "HSE06-D3(BJ)": 5.94}, "band_edges_from_the_vacuum_eV": {"r²SCAN+rVV10": {"highest_filled": -11.32, "lowest_empty": -6.85}, "HSE06-D3(BJ)": {"highest_filled": -12.55, "lowest_empty": -6.61}}, "dipole_e_Å": 0.0, "positions_Å": "Sn13 6.42 0.00 15.54; F78 7.06 1.93 15.56; F79 6.42 0.00 17.41; F80 6.42 0.00 13.65; F83 8.35 -0.64 15.56; F92 5.78 -1.93 15.56; F117 4.49 0.64 15.56"}, {"state": "the surface with 1 THF on its Sn atom", "formula": "Sn₃₀C₄H₈OF₁₂₀", "other_starts_relaxed_by_dft_lie_higher_by_eV": [0.0, 0.03, 0.03], "bonded_neighbours_Å": {"Sn13": "F80 1.89, F79 2.07, F83 2.09, F78 2.09, F92 2.10, F117 2.15, O151 2.04"}, "bonds_that_tie_it_to_the_surface_Å": {"Sn13": [2.07, 2.09, 2.09, 2.1, 2.15]}, "ligands'_bonds_to_metal_atoms_Å": ["THF: O151–Sn13 2.04"], "rise_from_its_starting_place_Å": 0.09, "bader_charges_e": {"Sn13": 2.84, "O151": -1.09, "sum over the ligands": 0.21}, "gap_eV": {"r²SCAN+rVV10": 3.29, "HSE06-D3(BJ)": 4.46}, "band_edges_from_the_vacuum_eV": {"r²SCAN+rVV10": {"highest_filled": -8.69, "lowest_empty": -5.4}, "HSE06-D3(BJ)": {"highest_filled": -9.61, "lowest_empty": -5.15}}, "dipole_e_Å": 1.33, "positions_Å": "Sn13 6.70 -0.08 15.63; F78 6.81 2.01 15.63; F79 7.93 -1.72 15.93; F80 6.63 -0.07 13.75; F83 8.70 0.45 15.92; F92 5.48 -1.79 15.67; F117 4.67 0.62 15.64; O151 6.45 0.00 17.66; C152 5.89 1.16 18.43; C153 6.34 0.86 19.84; C154 6.30 -0.67 19.91; C155 6.91 -1.09 18.59; H156 4.81 1.11 18.30; H157 6.31 2.06 18.00; H158 7.36 1.23 20.00; H159 5.68 1.34 20.56; H160 5.27 -1.02 19.98; H161 6.87 -1.07 20.74; H162 8.00 -1.06 18.59; H163 6.53 -2.02 18.19"}, {"state": "THF", "formula": "C₄H₈O", "bader_charges_e": {"O1": -1.09}}, {"state": "the surface without its Sn atom and 4 F", "formula": "Sn₂₉F₁₁₆", "other_starts_relaxed_by_dft_lie_higher_by_eV": [0.0, 0.07, 0.16], "bonded_neighbours_Å": {"F82": "Sn4 1.90", "F78": "Sn21 1.90", "F77": "Sn10 1.86", "F79": "Sn20 1.90", "Sn21": "F113 1.88, F78 1.90, F114 1.92, F123 2.08, F112 2.10, F143 2.13", "Sn15": "F92 1.86, F93 1.88, F102 2.00, F124 2.01, F91 2.04", "Sn10": "F77 1.86, F70 1.88, F67 2.00, F68 2.01, F69 2.04", "Sn20": "F105 1.89, F79 1.90, F111 2.02, F75 2.03, F99 2.04, F110 2.04"}, "gap_eV": {"r²SCAN+rVV10": 3.42, "HSE06-D3(BJ)": 4.88}, "dipole_e_Å": 0.05, "positions_Å": "Sn10 7.72 16.62 15.20; Sn15 5.11 9.08 15.18; Sn20 5.14 15.41 11.73; Sn21 2.71 14.12 15.61; F77 7.22 15.30 16.40; F78 4.50 13.52 15.63; F79 5.30 15.49 13.62; F82 8.34 12.18 15.63"}, {"state": "SnF₄(THF)", "formula": "SnC₄H₈OF₄", "bonded_neighbours_Å": {"Sn1": "F5 1.90, F2 1.91, F3 1.91, F4 1.91, O6 2.19"}, "bader_charges_e": {"Sn1": 2.74, "F2": -0.71, "F3": -0.71, "F4": -0.72, "F5": -0.71, "O6": -1.09}, "homo_lumo_gap_eV": {"r²SCAN+rVV10": 5.26, "HSE06-D3(BJ)": 6.46}, "positions_Å": "Sn1 9.13 7.51 7.48; F2 10.24 8.93 6.84; F3 7.25 7.43 7.19; F4 9.77 6.65 9.06; F5 9.63 6.20 6.20; O6 8.51 9.07 8.89; C7 7.38 8.79 9.78; C8 7.59 9.73 10.95; C9 9.11 9.73 11.09; C10 9.57 9.76 9.65; H11 7.43 7.74 10.09; H12 6.48 8.95 9.20; H13 7.22 10.73 10.70; H14 7.07 9.38 11.84; H15 9.49 10.58 11.65; H16 9.44 8.81 11.57; H17 9.63 10.77 9.23; H18 10.51 9.24 9.47"}, {"state": "SnF₄", "formula": "SnF₄", "bonded_neighbours_Å": {"Sn1": "F5 1.88, F4 1.88, F2 1.88, F3 1.88"}, "bader_charges_e": {"Sn1": 2.72, "F5": -0.68}}]}, "run_times": ["r²SCAN+rVV10 relaxation in our DFT code, with the learned potential PET-MAD choosing the steps, 14 runs (145 to 163 atoms): 55 to 700 s each on 16 vCPUs (AMD EPYC, Intel Xeon).", "r²SCAN+rVV10 single point in our DFT code, with a search for lower electronic states, 14 runs (145 to 163 atoms): 74 to 208 s each on 16 vCPUs (AMD EPYC, AMD EPYC 9755, Intel Xeon, Intel Xeon 6975P-C).", "search for low forms with the learned potential PET-MAD and D3(BJ), 5 runs (145 to 163 atoms): 1,946 to 8,498 s each on 16 vCPUs (AMD EPYC, Intel Xeon).", "search for low forms with the learned potential PET-MAD and D3(BJ) (150 atoms): 3,029 s on 32 vCPUs (AMD EPYC).", "rev-vdW-DF2 single point in our DFT code, with a search for lower electronic states, 4 runs (145 to 163 atoms): 54 to 130 s each on 16 vCPUs (AMD EPYC, Intel Xeon 6975P-C).", "RPBE single point in our DFT code, with a search for lower electronic states, 4 runs (145 to 163 atoms): 41 to 135 s each on 16 vCPUs (AMD EPYC, AMD EPYC 9755).", "HSE06-D3(BJ) single point in our DFT code, with a search for lower electronic states, 2 runs (145 to 150 atoms): 19 to 20 s each on one H200.", "ωB97M-V single point in our DFT code, with a search for lower electronic states, 2 runs (145 to 150 atoms): 34 to 40 s each on one H200.", "HSE06-D3(BJ) single point in our DFT code, with a search for lower electronic states (163 atoms): 25 s on one H100.", "ωB97M-V single point in our DFT code, with a search for lower electronic states (163 atoms): 45 s on one H100.", "search for a molecule's low forms with the learned potential OrbMol-v2, 3 runs (5 to 18 atoms): 13 to 63 s each on 8 vCPUs (AMD EPYC).", "r²SCAN+rVV10 relaxation of a molecule in our DFT code, with the learned potential OrbMol-v2 choosing the steps, 3 runs (5 to 18 atoms): 15 to 50 s each on 16 vCPUs (AMD EPYC, Intel Xeon).", "r²SCAN+rVV10 single point of a molecule in our DFT code, with a search for lower electronic states, 2 runs (5 to 13 atoms): 35 to 41 s each on 8 vCPUs (AMD EPYC).", "rev-vdW-DF2 single point of a molecule in our DFT code, with a search for lower electronic states, 2 runs (5 to 13 atoms): 20 to 26 s each on 8 vCPUs (AMD EPYC).", "RPBE single point of a molecule in our DFT code, with a search for lower electronic states, 2 runs (5 to 13 atoms): 10 to 13 s each on 8 vCPUs (AMD EPYC).", "HSE06-D3(BJ) single point of a molecule in our DFT code, with a search for lower electronic states (13 atoms): 38 s on 8 vCPUs (AMD EPYC).", "a run of our DFT code that needed more memory (13 atoms): 41 s on 8 vCPUs (AMD EPYC).", "ωB97M-V single point of a molecule in our DFT code, with a search for lower electronic states, 2 runs (5 to 13 atoms): 13 to 18 s each on one H200.", "r²SCAN+rVV10 single point of a molecule in our DFT code, with a search for lower electronic states (18 atoms): 69 s on 16 vCPUs (Intel Xeon).", "rev-vdW-DF2 single point of a molecule in our DFT code, with a search for lower electronic states (18 atoms): 93 s on 16 vCPUs (Intel Xeon).", "RPBE single point of a molecule in our DFT code, with a search for lower electronic states (18 atoms): 34 s on 16 vCPUs (Intel Xeon).", "HSE06-D3(BJ) single point of a molecule in our DFT code, with a search for lower electronic states (18 atoms): 18 s on one H100.", "ωB97M-V single point of a molecule in our DFT code, with a search for lower electronic states (18 atoms): 36 s on one H100.", "HSE06-D3(BJ) single point of a molecule in our DFT code, with a search for lower electronic states (5 atoms): 10 s on one H200.", "HSE06-D3(BJ) single point in our DFT code, with a search for lower electronic states (145 atoms): 587 s on 16 vCPUs (Intel Xeon 6975P-C).", "ωB97M-V single point in our DFT code, with a search for lower electronic states (145 atoms): 1,337 s on 16 vCPUs (AMD EPYC).", "r²SCAN+rVV10 single point of the bulk crystal in our DFT code, with a search for lower electronic states (5 atoms): 7 s on 16 vCPUs (AMD EPYC).", "rev-vdW-DF2 single point of the bulk crystal in our DFT code, with a search for lower electronic states (5 atoms): 5 s on 16 vCPUs (AMD EPYC).", "RPBE single point of the bulk crystal in our DFT code, with a search for lower electronic states (5 atoms): 6 s on 16 vCPUs (AMD EPYC).", "HSE06-D3(BJ) single point of the bulk crystal in our DFT code, with a search for lower electronic states (5 atoms): 16 s on one H200.", "ωB97M-V single point of the bulk crystal in our DFT code, with a search for lower electronic states (5 atoms): 18 s on one H100."]}